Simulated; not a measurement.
{"formula": "YbCo6Ge6", "space_group": "P6/mmm", "property": "optical response and colour of a metal", "method": {"name": "r²SCAN", "program": "dft", "known_error": "In our tests on 21 metals, its reflectance near 633 nm missed the measured one by 4 percentage points in the median, but by 19 to 28 in copper, TiN and AuAl₂, and in an earlier test by 38 in VN."}, "notes": ["The spectrum is that of independent particles, without local fields or spin–orbit coupling. The free electrons' damping isn't calculated, but taken as 0.1 eV. The transitions between bands are smeared by 0.1 eV, and their lifetimes, which would smooth peaks and dips, are left out.", "A reflectance is a flat surface's at normal incidence, and the colour is that of its mirror reflection in daylight. They and ε are means over polarisations. The film is free-standing and has that mean ε, and the sunlight is AM1.5G. The sphere is far smaller than the wavelength, and a value for a range is a mean over photon energy.", "The lowest plasmon is taken as the first energy at which ε₁ rises through zero with an ε₂ under 2, or under 5 if that zero is sharp. The strongest peak of energy loss can lie far higher. Over 8 eV ε₁ often grazes zero, so the plasmon can be many eV wide, and another zero could have counted. Its energy hasn't been tested against measurement.", "The remaining notes are on the crystal's structure and ground state.", "r²SCAN binds trivalent Yb too weakly, by about 0.6 eV for each Yb atom beyond its usual error, and divalent YbCl₂ by 0.4, in our tests against measurement. It also puts Yb's filled 4f levels too high, which narrows the gap of a compound of divalent Yb or closes it. r²SCAN puts the magnetic metals Cr, Fe and Co too low in energy beside many of their compounds, so one that has been made can seem unstable, most of all where that element is among its competing phases.", "A non-collinear magnetic order, of which none was calculated, may be lower.", "r²SCAN can give a metal moments that are too large, or that the real one lacks, and can choose the wrong order."], "caution": "Some of these results are doubtful; see the notes after them.", "structure": {"cell": {"a": 5.063, "c": 7.847}, "sites": [["Yb", "1a", 0, 0, 0], ["Co", "6i", 0.5, 0, 0.2517], ["Ge", "2c", "1/3", "2/3", 0], ["Ge", "2d", "1/3", "2/3", 0.5], ["Ge", "2e", 0, 0, 0.3444]], "relaxed_in": "r²SCAN", "starting_structure": "a calculated one from the Materials Project"}, "values": {"unscreened_plasma_energy_of_free_electrons_eV": 2.43, "least_unscreened_plasma_energy_over_polarisations_eV": 2.04, "polarisation_of_plasmon_and_onset": "along c", "lowest_plasmon_eV": 18.51, "interband_onset_eV": null, "reflectance_percent": {"450 nm": 45, "550 nm": 46, "633 nm": 49, "650 nm": 50}, "permittivity_at_633_nm": {"ε1": 4.1, "ε2": 17}, "interband_ε2": {"0.5 eV": 62, "0.75 eV": 42, "1 eV": 36, "1.25 eV": 27, "1.5 eV": 25, "2 eV": 16, "3 eV": 15, "5 eV": 13}, "colour_CIELAB": {"L*": 74, "a*": 1, "b*": 2, "C*": 2}, "sunlight_absorbed_by_an_opaque_piece_percent": 48, "daylight_through_a_10_nm_film_percent": 28, "width_of_hyperbolic_range_eV": 0.0, "absorption_of_a_small_sphere_in_water_um2_per_um3": {"400 to 700 nm": 12, "700 to 1350 nm": 4.6}, "mean_interband_ε2_from_800_to_2500_nm": 36}, "ground_state": {"method": "r²SCAN", "program": "dft", "energy_above_hull_meV_per_atom": 62, "magnetic_order": "antiferromagnetic"}, "notes_on_the_results": {"notes": ["The free electrons' plasma energy is 2.43 eV (2.3 across c and 2.7 along c). The plasmon is given for light polarised along c, where the crystal conducts best. That polarisation's ε₁ first rises through zero at 0.26 eV, but with an ε₂ of 120 that is too damped to count as a plasmon. The lowest zero that is sharp, or has little loss, is the plasmon at 18.51 eV.", "For light polarised along c, the ε₂ of the transitions between bands is already over 1 at 0.3 eV, the lowest energy that is looked at, so no onset is given. A clear window, in which it stays under 1 just above the plasmon, is looked for only where the plasmon lies under 5 eV.", "At 633 nm, by axis, ε is 8.6 + 15i across c and −5.0 + 19i along c. Depending on the polarisation, it reflects 44% across c and 58% along c, a contrast of 15 points by the unrounded values.", "The absorption of a small sphere of it in water has no strong, clear peak between 0.5 and 5 eV, but rises to 40 μm² per μm³ by 5 eV. The sphere's plasmon needs ε₁ near −3.5 and a small ε₂.", "From 0.78 eV to 2.30 eV, ε₁ is negative for one polarisation and positive for another, and that is the widest of several such stretches. But to count as hyperbolic it has to be larger in size than ε₂ in both, and no such range is 0.05 eV wide. Within that stretch it comes nearest at 1.24 eV, where ε is 12 + 23i across c and −16 + 38i along c.", "These are the figures of the magnetic order that is given, and can change much with that order. The plasma energy and colour can be far off if the moments are false. Correlation, which makes the electrons of a narrow f band heavier, is left out, so the real plasma energies are probably lower. Its magnetic order, with its orbitals, has less symmetry than the structure, and so adds to any difference between polarisations. Domains, or warmth, would average that part out. r²SCAN misplaces the f levels of Yb, so the transitions from or to them are unreliable.", "The remaining notes are on the crystal's structure and ground state.", "In its magnetic order, a distortion strains the crystal by up to 1.0% and shifts atoms by up to 0.01 Å, which is averaged out in the structure that is given.", "Spin–orbit coupling takes the ground state's density of states at the Fermi level from 0.50 to 0.71 per eV per atom. So large a change may come from a sharp peak, and is then unreliable."]}, "run_times": {"this_property": ["r²SCAN single point with independent-particle optics (13 atoms, 800 k-points, 90 empty bands, k·p interpolation between the k-points, spin-polarised): 56 min on 16 vCPUs (AMD EPYC)."]}}